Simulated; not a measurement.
{"formula": "SrTi2O5", "space_group": "Cmcm", "property": "Seebeck coefficient against doping and temperature", "of": {"carriers": "holes"}, "method": {"name": "Boltzmann equation at a constant relaxation time, on HSE06's bands with spin–orbit coupling, as our own script fitted them to its levels and r²SCAN's", "program": "The DFT code and BoltzTraP2 26.3.1", "known_error": "In our only tests with gaps over 1 eV in r²SCAN, on three oxides and TiCoSb, whose gaps reach 2.2 eV, it fell short of all 14 measured coefficients, typically by a third. Our checks add no k-points between the lines that a note describes, so a value can occasionally be off by several times what they show, above all where many bands cross near an edge, as in a supercell."}, "notes": ["Each mass is that of one parabolic band with as many holes and the same conductivity or Seebeck coefficient.", "While one sign of carrier conducts, the coefficient depends on how the relaxation time changes with energy, and not on its length. The second set of values has scattering in proportion to the density of states, which in doped crystals missed measurements by more, nearly always falling short, and sometimes had the wrong sign.", "Doping only moves the Fermi level in the static crystal's bands, which is crude at 10²¹ per cm³. Phonon drag and polarons are left out, and whether the crystal can be so doped or so heated isn't calculated.", "The remaining notes are on the crystal's structure and ground state.", "The gap in r²SCAN is typically 20 to 30% too narrow, by our tests."], "caution": "Some of these results are doubtful; see the notes after them.", "values": {"net_doping_per_cm3": [1e+18, 1e+19, 1e+20, 1e+21], "seebeck_coefficient_microvolt_per_K": {"300 K": [632, 434, 237, 64], "600 K": [703, 505, 307, 125], "900 K": [755, 556, 359, 173]}, "seebeck_coefficient_with_scattering_by_density_of_states_microvolt_per_K": {"300 K": [617, 418, 222, 42], "600 K": [672, 473, 275, 76], "900 K": [707, 508, 310, 112]}, "seebeck_coefficient_by_axis_microvolt_per_K": {"a": {"300 K": [619, 421, 224, 50], "600 K": [686, 487, 290, 109], "900 K": [746, 548, 351, 172]}, "b": {"300 K": [null, null, null, null], "600 K": [null, null, null, null], "900 K": [null, null, null, null]}, "c": {"300 K": [635, 436, 239, 66], "600 K": [705, 507, 309, 126], "900 K": [754, 555, 358, 170]}}, "conductivity_over_relaxation_time_1e18_per_ohm_m_s": {"300 K": [0.025, 0.25, 2.5, 22], "600 K": [0.022, 0.22, 2.2, 19], "900 K": [0.018, 0.18, 1.8, 16]}, "conductivity_over_relaxation_time_by_axis_1e18_per_ohm_m_s": {"a": {"300 K": [0.012, 0.12, 1.2, 8.7], "600 K": [0.0095, 0.094, 0.92, 7.2], "900 K": [0.0073, 0.073, 0.72, 6.0]}, "b": {"300 K": [null, null, null, null], "600 K": [null, null, null, null], "900 K": [null, null, null, null]}, "c": {"300 K": [0.062, 0.62, 6.2, 58], "600 K": [0.057, 0.57, 5.6, 50], "900 K": [0.047, 0.47, 4.7, 41]}}, "fermi_level_below_the_valence_band_top_eV": {"300 K": [-0.13, -0.07, -0.01, 0.11], "600 K": [-0.31, -0.19, -0.07, 0.09], "900 K": [-0.52, -0.34, -0.16, 0.05]}, "conductivity_mass_in_electron_masses": {"300 K": [1.1, 1.1, 1.1, 1.3], "600 K": [1.3, 1.3, 1.3, 1.5], "900 K": [1.5, 1.5, 1.6, 1.8]}, "seebeck_mass_in_electron_masses": {"300 K": [2.9, 2.9, 2.8, 2.2], "600 K": [2.5, 2.5, 2.5, 2.4], "900 K": [2.5, 2.5, 2.5, 2.5]}, "highest_power_factor_over_relaxation_time_1e10_W_per_m_K2_s": {"300 K": 16, "600 K": 32, "900 K": 48}, "doping_at_that_power_factor_per_cm3": {"300 K": 2e+20, "600 K": 6e+20, "900 K": 1e+21}, "seebeck_coefficient_at_that_power_factor_microvolt_per_K": {"300 K": 166, "600 K": 163, "900 K": 173}, "gap_of_these_bands_eV": 3.92}, "structure": {"cell": {"a": 3.873, "b": 10.052, "c": 10.027}, "sites": [["Sr", "4c", 0, 0.0734, 0.25], ["Ti", "8f", 0, 0.3614, 0.059], ["O", "4c", 0, 0.3181, 0.25], ["O", "8f", 0, 0.1734, 0.5327], ["O", "8f", 0, 0.4581, 0.6104]], "relaxed_in": "r²SCAN", "starting_structure": "a calculated one from the Alexandria database"}, "ground_state": {"method": "r²SCAN", "program": "dft", "energy_above_hull_meV_per_atom": 65, "magnetic_order": "none"}, "notes_on_the_results": {"notes": ["The bands are r²SCAN's, corrected by a fit to HSE06's own levels at 41 k-points. Near the edges the fit misses a point that is left out of it by about 3 meV, on average.", "The bands have a gap of 3.92 eV, against a gap of 2.75 eV in r²SCAN with spin–orbit coupling.", "Within 0.3 eV of their top, the valence bands have maxima at the zone-boundary point k = (0, 1, 0) (one valley) and at a point near k = (0.41, 0.15, 0) (2 valleys, 0.22 eV lower). Here k is in the reciprocal axes of the conventional cell. Valleys with a barrier of under 15 meV between them count as one. Where two bands cross, the interpolation can make the crossing look like a valley.", "The sums count the calculated bands' states within 1.2 eV of the band edges, with BoltzTraP2's limit on the Fermi function's argument (fd._FD_XMAX) set to 60. For the second set, our script finds the mean squared velocity at each energy in bins of 0.005 meV, on up to eight randomly shifted k-meshes.", "BoltzTraP2 interpolated the bands from 1,269 k-points that symmetry leaves distinct, and misses further points near the edges by about 1 meV. The crystal's lattice planes lie up to 10.0 Å apart, so each k-point near a band edge was put on a line of 16 across the zone, at right angles to those planes. As a check, the sums were repeated with lines of half as many, and with a Fourier series that is smoother from one line to the next, each time with other random shifts. That changes the given tables of Seebeck coefficients and conductivities by 2% or less, with a coefficient's size taken as at least 86 μV/K and at most 500. The values along an axis are null wherever it conducts under 2% as well as the best, since the fit's errors of a few meV can exceed the bands' own dispersion along it.", "The values without an axis are for grains of all orientations side by side. It can conduct under 5% as well along b as it does at best, so the coefficient there is of little use.", "The highest power factor is sought among the dopings of 10¹⁷ to 10²¹ per cm³ that give the coefficient the carriers' own sign, and leave the Fermi level within 0.5 eV of the gap. At 900 K it is still rising at one of those limits.", "The remaining notes are on the crystal's structure and ground state.", "Another structure of this formula, one built by analogy with a form of BaTi₂O₅, in space group C2, lies 53 meV per atom below the crystal."]}, "run_times": {"this_property": ["r²SCAN+SOC single point with band energies, 6 runs (16 atoms, 48 k-points): from 12 s (bands at 21 k-points) to 29 s (bands at 77 k-points) on 16 vCPUs, summing to 2.3 min.", "Gaussian-process model of a hybrid's correction to the bands, 3 runs: 1 to 2 s each on 4 vCPUs (Intel Xeon), summing to 5 s.", "HSE06+SOC single point with band energies, 2 runs (16 atoms, 24 k-points, light settings): 63 s (bands at 12 k-points) and 78 s (bands at 18 k-points) on 16 vCPUs (AMD EPYC).", "r²SCAN+SOC single point with band energies, 10 runs (16 atoms, 48 k-points): from 28 s (bands at 103 k-points) to 75 s (bands at 104 k-points) on 16 vCPUs (Intel Xeon), summing to 7.2 min.", "BoltzTraP2, band interpolation and Boltzmann transport, 3 runs (16 atoms, 16 bands): from 35 s (665 irreducible k-points) to 55 s (1,269 irreducible k-points) on 4 vCPUs (AMD EPYC), summing to 2.2 min.", "BoltzTraP2, band interpolation and search for valleys (16 atoms, 16 bands, 241 irreducible k-points): 4 s on 4 vCPUs (AMD EPYC).", "Together these used 3.3 vCPU-hours."]}}